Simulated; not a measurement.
{"formula": "CsK2Yb(PO4)2", "space_group": "P-3m1", "property": "lattice thermal conductivity", "of": {"temperature_K": 600}, "method": {"name": "the phonons' Boltzmann equation with three-phonon, four-phonon and isotope scattering but none by spins, and wave-like tunnelling between branches, on forces from r²SCAN", "program": "The DFT code, phono3py 4.13 and FourPhonon 1.3, with our own scripts for the force constants", "known_error": "In our tests near 300 K, some in PBEsol, crystals that were too anharmonic for this method or had imaginary modes came out at 0.3 to 4 times the measured value."}, "notes": ["The forces are those of the ferromagnetic state that was calculated, at 0 K. Heat that the spins carry is left out, and so is their scattering of phonons. That scattering would lower the lattice's part, above all where the spins are disordered. In our test at 300 K, MnF₂, MnO and MnTe, and NiO and Fe₂O₃ with a U, came out at 0.7 to 1.4 times their measured conductivities, but Cr₂O₃ at 3.4 times.", "An element's sites are numbered in the order in which the structure lists them.", "Wavevectors q are in the reciprocal axes of the conventional cell.", "The values leave out spin–orbit coupling.", "The remaining notes are on the crystal's structure and ground state.", "r²SCAN binds trivalent Yb too weakly, by about 0.6 eV for each Yb atom beyond its usual error, and divalent YbCl₂ by 0.4, in our tests against measurement. It also puts Yb's filled 4f levels too high, which narrows the gap of a compound of divalent Yb or closes it.", "Beside the open 4f shell of trivalent Ce, Eu or Yb, the gap in r²SCAN usually opens at the 4f levels, and was 4 to 8 times too narrow in our tests on five oxides.", "With spin–orbit coupling a gap in r²SCAN is usually too narrow, so it needn't be nearer the real one than the gap without.", "r²SCAN can choose the wrong magnetic order, or give one to a crystal that really has none."], "caution": "Some of these results are doubtful; see the notes after them.", "values": {"conductivity_W_per_m_K": null}, "structure": {"cell": {"a": 5.64, "c": 7.903}, "sites": [["Cs", "1a", 0, 0, 0], ["K", "2d", "1/3", "2/3", 0.2579], ["Yb", "1b", 0, 0, 0.5], ["P", "2d", "1/3", "2/3", 0.7296], ["O", "2d", "1/3", "2/3", 0.9209], ["O", "6i", 0.1845, 0.8155, 0.6607]], "relaxed_in": "r²SCAN", "starting_structure": "a measured one from the Crystallography Open Database"}, "ground_state": {"method": "r²SCAN", "program": "dft", "energy_above_hull_meV_per_atom": 0, "magnetic_order": "ferromagnetic", "kind_of_order_is_decided_in_this_method": false}, "notes_on_the_results": {"notes": ["The conductivity isn't settled, since the calculation gives its phonons a mean width of 22.0% of their frequencies, counting none as over 100%, which is too wide for the method, whose limit is 8%. That width may be the method's error, since the crystal has stiff bonds, with phonons up to 1158 cm⁻¹, and where such bonds swing, as in a molecular ion, this method can overstate four-phonon scattering. Without four-phonon scattering, whose calculated rates are unsure once they are so high, the mean width would be 6.8%. The fitted force constants give no imaginary phonon.", "The solution itself came to 0.78 W/(m K), as a mean over directions. That and the figures below may be far off, and count as no values. In our tests, crystals that were too anharmonic mostly came out at 0.4 to 0.9 times their measured conductivities, but CuI at 4 times. The force constants were fitted to the forces in 86 randomly displaced supercells, with Born charges found by perturbation theory with PBEsol+U, on the crystal as relaxed in that, with a U of 5.4 eV on Yb.", "By direction, the solution came to 0.81 W/(m K) in the plane of a and b, and 0.72 along c.", "The heat capacity is 2.38 MJ/(m³ K). In displacements as large as classical thermal motion's, the cubic forces are 20% of the harmonic ones. The strongest bonds set that figure, which says little of a loosely held atom. Over all the modes, most of which carry little heat, the phonons' widths are on average 22.0% of their frequencies, and would be 6.8% without four-phonon scattering. Four-phonon collisions make 49% of the scattering of those that carry the heat.", "Half of the heat is carried by phonons below 42 cm⁻¹, and nine tenths below 386, in a spectrum that reaches 1158 and whose widest gap runs from 589 to 968. Half is carried by free paths of over 4.8 nm, in modes that hold 0.25% of the heat capacity. Half is carried by phonons that are faster than 2.7 km/s, and half by those that live longer than 1.4 ps. These medians follow whichever modes still carry the heat, so more scattering can raise them.", "By frequency, in steps of 100 cm⁻¹ from zero, the shares of the heat are 70, 13, 7, 2, 1 and 4%, with 4% above 600. By branch, counted from the lowest at each wavevector, the first 6 carry 15, 24, 21, 2, 3 and 2%, and the other 36 together 33%.", "These are the 8 modes with the largest shares of the heat on this mesh of 567 wavevectors, each with its number of equivalent wavevectors, its frequency, speed and lifetime, and their joint share: branch 3 at q = (1/9, 0, 0), ×6, 42 cm⁻¹, 4.8 km/s, 4.3 ps, 13.4%; branch 2 at q = (1/9, 0, 0), ×6, 26 cm⁻¹, 3.2 km/s, 9.6 ps, 13.1%; branch 1 at q = (1/9, 0, 0), ×6, 21 cm⁻¹, 2.8 km/s, 3.8 ps, 3.8%; branch 3 at q = (0, 0, 1/7), ×2, 23 cm⁻¹, 3.8 km/s, 6.2 ps, 3.3%; branch 1 at q = (0, 0, 1/7), ×2, 17 cm⁻¹, 2.7 km/s, 11 ps, 2.8%; branch 2 at q = (0, 0, 1/7), ×2, 17 cm⁻¹, 2.7 km/s, 11 ps, 2.8%; branch 2 at q = (0, 1/9, 1/7), ×6, 26 cm⁻¹, 2.6 km/s, 3.7 ps, 2.7%; branch 1 at q = (1/9, 0, 1/7), ×6, 25 cm⁻¹, 2.7 km/s, 3.3 ps, 2.6%. The modes nearest Γ also stand for the longer waves that the mesh misses, so their shares, and those of the lowest frequencies, depend on the mesh. The four-phonon rates are sampled at random, so the lifetime and share of a mode that is scattered mostly that way can be far off.", "It would be 63% higher without four-phonon scattering, the same with one isotope of each element, and the same by relaxation times, which treat every collision as resisting the flow. Tunnelling between modes gives 63% of it, or 0.49 W/(m K), which is left out of the shares of the heat above. Our own correction for the longest sound waves, which phono3py's mesh samples poorly, gives 7% of the conductivity. In grains of 100 nm, whose walls scatter every phonon, it is 0.75 W/(m K), or 96% as much. That includes 0.49 W/(m K) of tunnelling, which was calculated again with the walls' scattering added to the modes' widths. Of the heat in those grains, tunnelling aside, half is carried below 45 cm⁻¹ and nine tenths below 400, and the lowest three branches carry 56%. With tunnelling, the conductivity within such a grain is 0.77 W/(m K) along a, 0.77 along b and 0.69 along c. Tunnelling isn't calculated again for the mean values without four-phonon scattering and with one isotope of each element, but is held at 0.49 W/(m K).", "By the fitted force constants, the lowest optical mode at Γ is 61 cm⁻¹, with 74% of its kinetic energy on O (67% on O2) and 20% on K; and the lowest mode of the waves that double the cell, at A, is 29 cm⁻¹, with 53% of its kinetic energy on O (45% on O2), 32% on Cs and 12% on K. Under 40 cm⁻¹ the fit can be off by tens of cm⁻¹, and can hide a weak instability. A mode can be low because its atoms are heavy, so these shares needn't show which atom is held most loosely.", "At 600 K its phonons are strongly damped. Heat then also shifts their frequencies, which is left out, and can change the value by a third or more. The widths and the four-phonon share may be too high, and the conductivity too low, since the crystal has stiff bonds, with phonons up to 1158 cm⁻¹, and where such bonds swing, as in a molecular ion, this method can overstate four-phonon scattering.", "A separate calculation of its harmonic spectrum, by frozen waves, found no imaginary mode at its own wavevectors.", "The remaining notes are on the crystal's structure and ground state.", "The magnetic order is undecided, since the lowest states are too close to rank with confidence.", "The gap depends on the order: in r²SCAN and on the same k-points, another state, with opposed spins and no net moment, has a gap that is 0.07 eV wider."]}, "run_times": {"this_property": ["Drawing of randomly displaced supercells: 2 s on 4 vCPUs (AMD EPYC).", "r²SCAN single point, 90 runs (spin-polarised): from 19 s (42 atoms, 2×2×2 k-mesh) to 1.9 min (70 atoms, 18 k-points) on 16 vCPUs (AMD EPYC), summing to 55 min.", "PBEsol+U single point, 5 runs (14 atoms, spin-polarised): from 8 s (36 k-points, light settings) to 38 s (240 k-points) on 4 vCPUs (AMD EPYC), summing to 86 s.", "PBEsol+U search for the lowest filling of the orbitals, 2 runs (14 atoms, 18 k-points, spin-polarised, light settings): 9 to 28 s each on 4 vCPUs (AMD EPYC).", "PBEsol+U relaxation (14 atoms, 48 k-points, spin-polarised, 7 steps): 53 s on 4 vCPUs (AMD EPYC).", "PBEsol+U single point with band energies (14 atoms, 240 k-points, bands at 40 k-points, spin-polarised): 14 s on 16 vCPUs (AMD EPYC).", "PBEsol+U single point with band energies (14 atoms, 240 k-points, bands at 11 k-points, spin-polarised): 40 s on 4 vCPUs (AMD EPYC).", "PBEsol+U DFPT permittivity and Born charges with their ground state (14 atoms, 144 k-points, spin-polarised): 1.8 min on 16 vCPUs (AMD EPYC).", "phono3py and FourPhonon, phonon Boltzmann transport with three-phonon scattering and randomly sampled four-phonon processes, after a fit of force constants to given forces (14 atoms, 567 three-phonon q-points): 3.1 min on 16 vCPUs (Intel Xeon).", "Together these used 16 vCPU-hours."]}}